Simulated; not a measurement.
{"formula": "Ba3PtO4", "space_group": "I4/mmm", "property": "dielectric response", "method": {"name": "r²SCAN perturbation theory, at 0 K", "program": "dft", "known_error": "In our tests against measurements, in r²SCAN, electronic permittivities over 5, in transition metals' compounds, were typically 16% too high (12 crystals)."}, "notes": ["The indices and the reflectance, at normal incidence, hold well below the gap and above the vibrations, and the polarisability is by Clausius and Mossotti's relation. A single permittivity is a mean over directions, and the single index and the reflectance follow from the mean electronic permittivity. The principal indices are listed lowest first, and the birefringence is their spread.", "Tensors have x along a and y in the plane of a and b, and a Born tensor is that of the atom at its site's listed position, with a row for each direction of the field. An element's sites are numbered in the structure's order.", "The listed frequencies are harmonic, at Γ and transverse, with each degenerate set given once. Stability away from Γ wasn't calculated.", "The values leave out spin–orbit coupling.", "The remaining notes are on the crystal's structure and ground state.", "In our tests on compounds of Rh, Ir, Pd, Pt or Au with oxygen or a halogen, the gap in r²SCAN was typically 30 to 50% narrower than HSE06's, which may itself be too wide.", "With spin–orbit coupling a gap in r²SCAN is usually too narrow, so it needn't be nearer the real one than the gap without."], "caution": "Some of these results are doubtful; see the notes after them.", "values": {"static_permittivity": null, "electronic_permittivity": 5.02, "ionic_permittivity": null, "refractive_index": 2.24, "principal_refractive_indices": [2.1, 2.309, 2.309], "birefringence": 0.209, "reflectance_below_the_gap": 0.147, "electronic_polarisability_Å3_per_formula_unit": 19.9, "static_permittivity_tensor": null, "electronic_permittivity_tensor": [[5.33, 0, 0], [0, 5.33, 0], [0, 0, 4.41]], "born_charges_e": [{"site": "Ba1", "mean": 3.17, "tensor": [[3.71, 0, 0], [0, 3.71, 0], [0, 0, 2.08]]}, {"site": "Ba2", "mean": 2.84, "tensor": [[2.8, 0, 0], [0, 2.8, 0], [0, 0, 2.91]]}, {"site": "Pt", "mean": 0.55, "tensor": [[1.92, 0, 0], [0, 1.92, 0], [0, 0, -2.19]]}, {"site": "O", "mean": -2.35, "tensor": [[-2.81, -0.95, 0], [-0.95, -2.81, 0], [0, 0, -1.43]]}], "infrared_active_frequencies_cm-1": [23, 79, 100, 154, 233, 301, 488], "permittivity_that_each_adds": null, "other_optical_frequencies_cm-1": [78, 123, 136, 203, 208, 278, 580, 625], "highest_polar_longitudinal_frequency_cm-1": 609}, "structure": {"cell": {"a": 6.399, "c": 7.113}, "sites": [["Ba", "2a", 0, 0, 0], ["Ba", "4d", 0, 0.5, 0.25], ["Pt", "2b", 0, 0, 0.5], ["O", "8h", 0.2742, 0.2742, 0]], "relaxed_in": "r²SCAN", "starting_structure": "a calculated one from the Alexandria database"}, "ground_state": {"method": "r²SCAN", "program": "dft", "energy_above_hull_meV_per_atom": 44, "magnetic_order": "none"}, "notes_on_the_results": {"notes": ["The static permittivity is too unsure to count as a result. It rests on a polar vibration so soft, at 23 cm⁻¹, that a small error in the forces would change it by more than a fifth. As calculated, the static permittivity would be 18.8 in the plane of a and b and 142 along c, with a mean of 59.7. The polar vibrations' mean frequency, weighted by what each adds and taken over inverse squares, is only roughly 25 cm⁻¹.", "The lowest optical vibration's kinetic energy is 56% Ba and 38% Pt, and the highest one's 100% O.", "The structure's symmetry forbids piezoelectricity."]}, "run_times": {"this_property": ["r²SCAN DFPT Γ-point phonons, permittivity and Born charges with their ground state (8 atoms, 5×5×5 k-mesh, further k-points of its own for the field's response): 2.2 min on 4 vCPUs (Intel Xeon Platinum 8259CL).", "r²SCAN DFPT Γ-point phonons with their ground state (8 atoms, 384 k-points): 83 s on 4 vCPUs (Intel Xeon 6975P-C).", "Together these used 14 vCPU-minutes."]}}